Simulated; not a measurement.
{"formula": "Mn3B7O13Br", "space_group": "F-43c", "property": "relaxed structure and formation energy", "method": {"name": "r²SCAN+U (U = 1.7 eV on Mn)", "program": "dft", "known_error": "On oxides and halides with a U in our tests, it missed measured formation enthalpies by 0.03 eV per atom and volumes by 1% on average. Its competing phases and elements may have used any of our builds. Put on one zero, their energies agreed within 0.13 meV per atom in nine of ten, but about one magnetic run in fifty ended in another state."}, "notes": ["A learned potential took the relaxation's first steps, and DFT finished it. No distortion of lower symmetry was looked for, except any that an order of spins or orbitals brings, so the crystal may be unstable against one.", "The hull is built from a list of measured and predicted phases of these elements, in the same method. Most of those were relaxed by a learned potential and then loosely by DFT, which in a few left the potential's cell as it was.", "The energies of the metals with a U, and of O₂, F₂ and Cl₂, each have a shift that is fitted to measured formation enthalpies.", "A label such as B1 counts that element's sites, in the structure's order.", "A real form can lie above another if it is made at high pressure or temperature. DFT can also misrank two forms, as r²SCAN puts rutile above anatase, and hcp Co above bcc.", "In our tests on oxides of divalent Mn or Ni, the gap in r²SCAN with a U was mostly too narrow, by up to 1.8 eV.", "r²SCAN+U can choose the wrong magnetic order, or give one to a crystal that really has none."], "values": {"formation_energy_eV_per_atom": -2.52, "energy_above_hull_meV_per_atom": 8, "band_gap_eV": 4.41, "gap_is_direct": false, "least_direct_gap_eV": 4.47, "density_g_per_cm3": 3.8, "volume_Å3_per_atom": 9.63, "magnetic_order": "antiferromagnetic", "kind_of_order_is_decided_in_this_method": true, "net_moment_μB_per_formula_unit": 0.0, "dimensions_of_bonding": 3, "is_polar": false, "nearest_neighbours_Å": {"B–O": 1.43, "Mn–O": 2.11, "Mn–Br": 3.07}, "neighbours": {"Mn": "4 O at 2.11 Å and 2 Br at 3.07 Å [MnO₄Br₂ octahedron, angles 83 to 97°; 4 more O at 3.15 Å]", "B1": "4 O at 1.47 Å", "B2": "4 O (3 at 1.43 and 1 at 1.69 Å)", "O1": "4 B at 1.69 Å", "O2": "2 B at 1.43 and 1.47 Å (120° apart) and 1 Mn at 2.11 Å", "Br": "6 Mn at 3.07 Å"}, "shortest_distances_of_other_pairs_Å": {"Mn–B": 3.07}, "lowest_mixture_of_other_formulas": [{"formula": "MnB4O7", "space_group": "Pbca", "share_of_atoms": 0.65, "formation_energy_eV_per_atom": -2.604, "structure_is_from": "the Materials Project"}, {"formula": "Mn4B6O13", "space_group": "I-43m", "share_of_atoms": 0.287, "formation_energy_eV_per_atom": -2.493, "structure_is_by_analogy": true}, {"formula": "MnBr2", "space_group": "R-3m", "share_of_atoms": 0.062, "formation_energy_eV_per_atom": -1.272, "structure_is_from": "the Materials Project"}], "energy_above_that_mixture_meV_per_atom": -31}, "measured": ["Measured on Mn3B7BrO13 (Pca21): volume 9.70 Å³/atom (diffraction)."], "structure": {"cell": {"a": 12.272}, "sites": [["Mn", "24c", 0, 0.25, 0.25], ["B", "24d", 0.25, 0, 0], ["B", "32e", 0.0796, 0.0796, 0.0796], ["O", "8a", 0, 0, 0], ["O", "96h", 0.0219, 0.0943, 0.1799], ["Br", "8b", 0.25, 0.25, 0.25]], "relaxed_in": "r²SCAN+U (U = 1.7 eV on Mn)", "before_relaxation": {"source": "a calculated one from the Materials Project", "space_group": "F-43c", "cell": {"a": 12.399}, "sites": [["Mn", "24c", 0, 0.25, 0.25], ["B", "24d", 0.25, 0, 0], ["B", "32e", 0.0797, 0.0797, 0.0797], ["O", "8a", 0, 0, 0], ["O", "96h", 0.0227, 0.0938, 0.1802], ["Br", "8b", 0.25, 0.25, 0.25]]}}, "notes_on_the_results": {"notes": ["Through its 4 O and 2 Br, Mn shares corners with 10 Mn (Mn–Br–Mn 90 to 180°) and 8 B. Through its 4 O, B1 shares corners with 4 Mn and 4 B (B–O–B 120°). Through its 4 O, B2 shares corners with 3 Mn and 6 B (B–O–B 109 to 120°).", "The formation energy is relative to Mn's fitted energy, α-rhombohedral B, O₂'s fitted energy and solid Br₂.", "The crystal lies 8 meV per atom above another structure of this formula, one from the Materials Project in space group Pca2_1. That structure has a formation energy of −2.528 eV per atom and 9.7 Å³ per atom, and is listed with 96 atoms in its primitive cell. On its own mesh of k-points, that structure's gap is 4.3 eV in r²SCAN+U (a full calculation may find another magnetic order, and a gap that differs by about 1 eV). The Materials Project or the COD lists a sample in that space group.", "The relaxed crystal is itself among the listed phases, one from the Materials Project, and the Materials Project or the COD lists a sample in its space group.", "Occupations of the d shells' natural orbitals, out of 1 for each spin, with U = 1.7 eV on Mn: Mn, majority 1.00 × 3, 0.99, 0.98 and minority 0.10, 0.05, 0.02 × 3.", "The band gap is indirect, from X to Γ. The least direct gap lies at Γ."]}, "run_times": {"relaxation_and_ground_state": ["The learned potential PET-OMat, first guess at the structure, which DFT may not use (48 atoms): 11 s on 4 vCPUs (AMD EPYC).", "r²SCAN+U single point, 3 runs (48 atoms, spin-polarised): from 25 s (3×3×3 k-mesh, light settings) to 31 s (32 k-points, light settings) on 4 vCPUs (AMD EPYC), summing to 87 s.", "r²SCAN+U single point, 8 runs (spin-polarised, light settings): from 12 s (48 atoms, 3×3×3 k-mesh) to 27 s (96 atoms, 16 k-points) on 16 vCPUs (AMD EPYC), summing to 2.4 min.", "r²SCAN+U relaxation, 4 runs (48 atoms, spin-polarised): from 21 s (3×3×3 k-mesh, 7 steps) to 2.0 min (5×5×5 k-mesh, 4 steps) on 16 vCPUs (AMD EPYC), summing to 3.9 min.", "r²SCAN+U single point with band energies, 2 runs (48 atoms, 5×5×5 k-mesh, spin-polarised): 68 s (bands at 25 k-points) and 86 s (bands at 43 k-points) on 16 vCPUs (AMD EPYC).", "Together these used 2.5 vCPU-hours."]}}